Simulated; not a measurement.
{"formula": "BaIr4In6", "space_group": "I-42m", "property": "electric field gradients and quadrupole couplings", "method": {"name": "r²SCAN", "program": "dft", "known_error": "These runs use's own PAW data, which differ from the ground state's."}, "notes": ["The gradients are for atoms at rest. Vzz is the tensor's principal value of largest size. A coupling is the size of eQVzz/h, for the isotope's tabulated quadrupole moment Q (Stone, IAEA, INDC(NDS)-0833, 2021). A site's number counts its element's sites in the structure's order.", "Spin–orbit coupling is left out, which can move the gradients at and beside Ir and In. In our tests it moved some heavy elements' by next to nothing, and Bi's in Bi₂Se₃ by over half.", "At Ba, In1 and In2, a coarser mesh of k-points may change the gradient by up to a quarter, or by 0.04 × 10²¹ V/m² where it is small."], "structure": {"cell": {"a": 7.054, "c": 9.943}, "sites": [["Ba", "2a", 0, 0, 0], ["Ir", "8i", 0.1604, 0.1604, 0.4205], ["In", "4c", 0, 0.5, 0], ["In", "8i", 0.1868, 0.1868, 0.7067]], "relaxed_in": "r²SCAN", "starting_structure": "a calculated one from the Alexandria database"}, "values": {"sites": {"Ba": {"Vzz_1e21_V_per_m2": 14.2, "asymmetry": 0.0, "isotope": "137Ba", "quadrupole_coupling_size_MHz": 81.3, "highest_NQR_line_MHz": 40.6}, "Ir": {"Vzz_1e21_V_per_m2": 19.4, "asymmetry": 0.38, "Vzz_axis": "at 75° to its shortest bond (to In)", "isotope": "191Ir", "quadrupole_coupling_size_MHz": 383, "highest_NQR_line_MHz": 196}, "In1": {"Vzz_1e21_V_per_m2": -20.5, "asymmetry": 0.61, "isotope": "115In", "quadrupole_coupling_size_MHz": 382, "highest_NQR_line_MHz": 61.7}, "In2": {"Vzz_1e21_V_per_m2": -27.9, "asymmetry": 0.43, "isotope": "115In", "quadrupole_coupling_size_MHz": 520, "highest_NQR_line_MHz": 85.4}}}, "ground_state": {"method": "r²SCAN", "program": "dft", "energy_above_hull_meV_per_atom": 44, "magnetic_order": "none"}, "notes_on_the_results": {"notes": ["By Löwdin's projections in the DFT code, Ir's d orbitals hold 8.18 electrons, and dxy + dx²−y² − (dxz + dyz)/2 − dz² is −0.09, with z along the axis of Vzz. These counts move charge from anions to cations, so they compare only between sites with like neighbours, and to about 0.03 electron. A positive imbalance makes Vzz more positive, but uneven p orbitals, which aren't counted, often outweigh it.", "The gradient at Ir is less sure than the known error says."]}, "run_times": {"this_property": ["r²SCAN single point with electric field gradients (11 atoms, 9×9×9 k-mesh): 94 s on 4 vCPUs (Intel Xeon).", "r²SCAN single point with electric field gradients on a coarser k-mesh as a check (11 atoms, 7×7×7 k-mesh): 36 s on 4 vCPUs (Intel Xeon).", "r²SCAN single point (11 atoms, 7×7×7 k-mesh): 45 s on 4 vCPUs (AMD EPYC).", "Together these used 12 vCPU-minutes."]}}